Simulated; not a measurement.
{"formula": "BaPd2Si", "space_group": "P6_3/mmc", "property": "orbital make-up of the electronic states", "method": {"name": "r²SCAN, with Löwdin's projections of the states", "program": "our DFT code", "known_error": "In our tests on 61 crystals, our DFT code and VASP agreed within 0.05 eV on a centre and 1 point on a share nine times in ten, but another choice of orbitals often changes a share by 10 to 60% of itself, and typically moves a centre by 0.1 eV, or by 0.3 for an early metal's d and 0.7 for a metal's p."}, "notes": ["Our DFT code projects the states on free atoms' orbitals, made orthogonal by Löwdin's method, and our own script averages over energy, so counts and shares are approximate.", "A shell's centre is the mean energy of the middle 80% of its filled states, over all its element's atoms, and its marks are the means around their 10% and 90% points. Its count includes its share of the bonds, so a formally empty shell has one too.", "Energies are from the Fermi level, and states are counted down to −12 eV, or −17 for Ba 5p and Si 3p. A shell may have gaps between its marks, so its centre is a mean and needn't be a level. Weight in a distant band can pull a mark far out, and the centre too.", "Densities of states are of both spins, and are converged to about 5%, except beside narrow peaks and in dips. Those at the Fermi level are averaged over about 0.1 eV, so beside a steep edge they take in its tail.", "The rest of the states lies in shells that aren't named, such as most elements' outer s, or in no orbital, as between the atoms. Most metals' empty p shells aren't projected on, so their neighbours' counts and shares take in part of that weight.", "The empty d shell of Ba is projected on for the shares, and not for the counts.", "The d shell of Ba is wide enough to take in part of the neighbours' states, so its weight at the Fermi level can be too high.", "These states are calculated without spin–orbit coupling, which would split Ba 5p."], "structure": {"cell": {"a": 4.309, "c": 11.311}, "sites": [["Ba", "2c", "1/3", "2/3", 0.25], ["Pd", "4f", "1/3", "2/3", 0.5443], ["Si", "2a", 0, 0, 0]], "relaxed_in": "r²SCAN", "starting_structure": "a calculated one from the Alexandria database"}, "values": {"filled_shells": {"Ba 5p": {"electrons_per_atom": 6.0, "centre_eV": -13.89, "lower_mark_eV": -14.1, "upper_mark_eV": -13.5}, "Pd 4d": {"electrons_per_atom": 9.4, "centre_eV": -3.35, "lower_mark_eV": -5.1, "upper_mark_eV": -2.0}, "Si 3p": {"electrons_per_atom": 3.1, "centre_eV": -3.1, "lower_mark_eV": -5.5, "upper_mark_eV": -0.4}}, "states_at_the_fermi_level_per_eV_per_atom": 0.57, "mean_states_per_eV_per_atom_in_ranges_from_the_fermi_level": {"−1.5 to 0 eV": 0.4, "−0.3 to 0 eV": 0.53, "0 to 0.3 eV": 0.55, "0 to 1.5 eV": 0.56}, "shares_at_the_fermi_level_percent": {"Si 3p": 33, "Pd 4d": 26, "Ba 5d": 24, "the rest": 17}, "states_at_the_fermi_level_per_eV_per_atom_of_its_element": {"Ba 5d": 0.54, "Pd 4d": 0.3, "Si 3p": 0.74}}, "ground_state": {"method": "r²SCAN", "program": "our DFT code", "energy_above_hull_meV_per_atom": 48, "magnetic_order": "none"}, "notes_on_the_results": {"notes": ["Within 1.5 eV of the Fermi level the density of states, per eV and atom and averaged over about 0.1 eV, is highest (0.76) at +1.30 eV. Within 1.5 eV of the Fermi level it is lowest (0.24) at −0.75 eV.", "The remaining notes are on the crystal's structure and ground state.", "Another structure of this formula, one from OQMD in space group Pnma, lies 44 meV per atom below the crystal."]}, "run_times": {"this_property": ["Our DFT code, r²SCAN single point with density of states, 2 runs (8 atoms, 400 k-points, 1,944-point k-mesh for the density of states): 15 to 17 s each on 16 vCPUs (Intel Xeon).", "Of these, the runs added for the analysis of the shells (methods run: r²SCAN) used 4.0 vCPU-minutes.", "Of these, the runs added for the analysis of the Fermi level (methods run: r²SCAN) used 4.5 vCPU-minutes.", "A calculation may also rest on runs that weren't added for it."]}}